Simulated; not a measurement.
{"formula": "Gd2SiO5", "space_group": "P2_1/c", "property": "vacancy", "of": {"defect": "O vacancy", "site": ["O", "4e", 0.404, 0.7311, 0.5494], "charge": 0}, "method": {"name": "r²SCAN supercell, relaxed in a fixed cell", "program": "dft", "known_error": "In 25 pure metals the vacancy's energy was 0.3 eV from the measured one on average and up to 1.1 eV off, and O's in twelve oxides 0.8 eV and up to 1.9; no alloy or metallic compound was checked, and of magnetic compounds only two oxides, whose O vacancies were 0.3 and 0.9 eV too high."}, "notes": ["It is in an antiferromagnetic supercell of 128 atoms that repeats every 11.9 Å.", "In the compound the chemical potential of O is at most its element's, and wherever it is lower, the vacancy costs less by as much.", "Only the neutral defect was calculated, though in a crystal with a gap a charged one may cost less.", "An element's sites are numbered in the order in which the structure lists them.", "The remaining notes are on the crystal's structure and ground state.", "The gap in r²SCAN is typically 20 to 30% too narrow, by our tests.", "r²SCAN can choose the wrong magnetic order, or give one to a crystal that really has none."], "caution": "The crystal's structure or ground state is in some doubt; see the notes after the results.", "structure": {"cell": {"a": 9.138, "b": 7.045, "c": 6.749, "beta": 107.44}, "sites": [["Gd", "4e", 0.0258, 0.1246, 0.2338], ["Gd", "4e", 0.3858, 0.1462, 0.0831], ["Si", "4e", 0.2979, 0.5868, 0.039], ["O", "4e", 0.1152, 0.637, 0.9925], ["O", "4e", 0.1165, 0.1203, 0.948], ["O", "4e", 0.2949, 0.0695, 0.356], ["O", "4e", 0.3666, 0.0427, 0.7452], ["O", "4e", 0.404, 0.7311, 0.5494]], "relaxed_in": "r²SCAN", "starting_structure": "a calculated one from the Materials Project"}, "values": {"formation_energy_with_its_atom_put_in_its_element_eV": 5.68, "the_same_with_no_atom_moved_eV": 6.11, "element_as": "O₂ molecules", "change_of_net_moment_muB": 0.0}, "ground_state": {"method": "r²SCAN", "program": "dft", "energy_above_hull_meV_per_atom": 0, "magnetic_order": "antiferromagnetic", "kind_of_order_is_decided_in_this_method": false}, "notes_on_the_results": {"notes": ["Of the sites that DFT relaxed, the cheapest is O5.", "Relaxing moves the nearest atom, Si, by 0.16 Å inwards.", "The crystal's gap in r²SCAN is 4.76 eV, and the vacancy leaves 2.0 electrons in it, about 2.0 eV above the valence band.", "A learned potential (PET-OMat) gave DFT its first guesses, and found no other low minimum by pushing the atoms around this vacancy. Also relaxed: O4, 0.31 eV higher (its largest move is Si's 0.28 Å and its highest filled level lies about 2.1 eV above the valence band); O2, 1.48 eV higher (its largest move is Gd's 0.06 Å and its highest filled level lies about 3.6 eV above the valence band). Further sites were relaxed only with that potential, which can't rule out O3 and O1.", "The remaining notes are on the crystal's structure and ground state.", "The magnetic order is undecided, since the lowest states are too close to rank with confidence.", "The gap depends on the order: in r²SCAN and on the same k-points, another state, with a net moment of 3.5 μB per formula unit, has a gap that is 0.08 eV narrower."]}, "run_times": {"this_property": ["The learned potential PET-OMat, relaxations of a supercell with a vacancy (127 atoms, 5 defect positions): 3.1 min on 16 vCPUs (Intel Xeon).", "r²SCAN relaxation in a fixed cell, 5 runs (4 k-points, spin-polarised): from 1.8 min (128 atoms, 6 steps) to 4.3 min (127 atoms, 9 steps) on 16 vCPUs (AMD EPYC), summing to 14 min.", "r²SCAN single point, 5 runs (spin-polarised): from 28 s (32 atoms, 48 k-points) to 3.1 min (127 atoms, 12 k-points) on 16 vCPUs (AMD EPYC), summing to 7.2 min.", "r²SCAN single point (32 atoms, 16 k-points, spin-polarised): 38 s on 4 vCPUs (AMD EPYC).", "Together these used 6.7 vCPU-hours.", "Its runs, timed or not, include those on the perfect crystal, but not any shared ones behind its element's energy."]}}